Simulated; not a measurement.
{"formula": "HfIrPdZn", "space_group": "I-4m2", "property": "plasma frequency and Fermi velocity", "method": {"name": "r²SCAN", "program": "The DFT code and BoltzTraP2 26.3.1", "known_error": "In our tests on 28 metals, its plasma frequencies missed the measured ones by 13% in the median and were mostly too high, most of all in the magnets Fe and FeSn, at 1.7 and 2.6 times the measured."}, "notes": ["BoltzTraP2 interpolated the bands from 301 irreducible k-points. The sums over the Fermi surface are at 300 K, without spin–orbit coupling. The plasma frequency is Drude's, unscreened. All electrons are taken to have one mean free path λ, which isn't calculated. Correlations that make electrons heavier are left out."], "structure": {"cell": {"a": 4.165, "c": 7.196}, "sites": [["Hf", "2a", 0, 0, 0], ["Ir", "2c", 0, 0.5, 0.25], ["Pd", "2d", 0, 0.5, 0.75], ["Zn", "2b", 0, 0, 0.5]], "relaxed_in": "r²SCAN", "starting_structure": "a calculated one from the Alexandria database"}, "values": {"plasma_frequency_eV": 5.11, "rms_fermi_velocity_1e5_m_per_s": 7.64, "resistivity_times_mean_free_path_1e-16_ohm_m2": 14.6, "lowest_plasma_frequency_eV": 2.68, "highest_plasma_frequency_eV": 8.0, "resistivity_times_mean_free_path_along_best_axis_1e-16_ohm_m2": 6.11, "resistivity_times_mean_free_path_along_worst_axis_1e-16_ohm_m2": 48.5}, "ground_state": {"method": "r²SCAN", "program": "dft", "energy_above_hull_meV_per_atom": 54, "magnetic_order": "none"}, "notes_on_the_results": {"notes": ["The plasma frequency is 2.68 eV in the ab plane and 8.00 along c, with a root mean square of 5.11. On their own k-mesh, these sums have 0.27 states per eV and atom at the Fermi level.", "The resistivity times λ is 48.5 × 10⁻¹⁶ Ω m² in the ab plane and 6.11 along c, with a harmonic mean of 14.6."]}, "run_times": {"this_property": ["r²SCAN single point with band energies, 3 runs (4 atoms, 800 k-points): from 13 s (bands at 114 k-points) to 22 s (bands at 320 k-points) on 4 vCPUs (AMD EPYC), summing to 55 s.", "BoltzTraP2, band interpolation and Boltzmann transport, 2 runs (4 atoms, 4 bands): 9 s (114 irreducible k-points) and 10 s (301 irreducible k-points) on 4 vCPUs (AMD EPYC).", "Together these used 4.9 vCPU-minutes."]}}